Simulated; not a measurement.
{"material": "WSi₂N₄ on HfNCl", "family": "stacked monolayers of unlike semiconductors", "design": {"first": "HfNCl", "second": "WSi2N4"}, "what": "The band offsets of one monolayer on another. The barrier for an electron is the second sheet's conduction edge less the first's, and for a hole the first's valence edge less the second's. Where a sheet's two faces are of different elements, the one named last faces the other sheet. A polar sheet's free structure may be given either way up. No sheet's stability was tested. Structures are Cartesian, in Å.", "method": "Each free sheet is relaxed in r²SCAN+rVV10 within its structure type, after a rough relaxation in PBEsol. Its band edges against the vacuum are HSE06's, with r²SCAN's shift by spin–orbit coupling. A slightly strained common cell, relaxed in r²SCAN+rVV10, adds the dipole that joining makes. It stands for a twisted or incommensurate stack, on which the spacing and binding depend. The sheets' mixing of states and screening of each other are left out, as are excitons, and an alloy is one ordered cell. All is in VASP, without spin polarisation.", "check_against_measurements": {"summary": "No barrier for electrons was scored against a measurement in this family. Five between dichalcogenides of Mo, W or Pt were missed by 0.07 eV on average (Baranowski 2017, Li 2021, Catanzaro 2023, Zhao 2024, Zhang 2025). The one that was found for another sheet, from MoS₂ into BN, is converted from two measurements for holes that disagree (Xing 2020, Huberich 2026), and the calculation is 1.3 eV under their mean. The barrier for holes failed its check, mostly through doubtful measurements that it missed by up to 2.8 eV, as from WSe₂ into SnS₂ (Zribi 2019). It was 0.4 to 0.5 eV too small into BN from three dichalcogenides (Ulstrup 2019, Sushko 2020, Magorrian 2022), and 0.4 too large from MoSe₂ into PbI₂ (Xiao 2020). From WS₂ into GaS it is 0.97 eV, against 0.58 for stoichiometric GaS and 0.92 for a sulphur-poor film (Lu 2021). The least change below is a guess from those misses. No binding energy was checked.", "properties": {"barrier for electrons": {"bar": "unchecked", "least_change_taken_as_resolved": "0.6 eV"}}, "failed": {"barrier for holes": "an error in a change of 1.12 eV, against a bar of 0.35 and 1.07 for predicting no change, mostly through three doubtful measurements among nine"}}, "first": {"name": "HfNCl", "formula": "HfNCl", "structure_type": "like β-ZrNCl", "edges_against_the_facing_vacuum_eV": {"r2SCAN": {"valence": -6.909, "conduction": -4.247}, "HSE06": {"valence": -7.413, "conduction": -4.01}, "HSE06_with_spin_orbit_shift": {"valence": -7.421, "conduction": -4.048}}, "edges_in_this_cell's_zone": ["0.06 Å⁻¹ from Γ", "K"], "gap_eV": 3.373, "least_direct_gap_eV": 3.602, "vacuum_rise_from_far_to_facing_side_eV": -0.0, "before_relaxing": {"symbols": ["Cl", "Hf", "N", "N", "Hf", "Cl"], "cell": [[3.62, 0.0, 0.0], [-1.81, 3.135012, 0.0], [0.0, 0.0, 20.081532]], "positions": [[1.81, 1.045004, 7.0], [0.0, 0.0, 8.740766], [-0.0, 2.090008, 9.190766], [0.0, 0.0, 10.890766], [-0.0, 2.090008, 11.340766], [1.81, 1.045004, 13.081532]]}, "relaxed": {"symbols": ["Cl", "Hf", "N", "N", "Hf", "Cl"], "cell": [[3.563949, 0.0, 0.0], [-1.781974, 3.08647, 0.0], [0.0, 0.0, 20.210818]], "positions": [[1.781974, 1.028823, 7.0], [0.0, -0.0, 8.801975], [0.0, 2.057647, 9.250031], [0.0, -0.0, 10.960787], [0.0, 2.057647, 11.408844], [1.781974, 1.028823, 13.210818]]}}, "second": {"name": "WSi2N4", "formula": "WSi2N4", "structure_type": "seven planes, like MoSi₂N₄", "edges_against_the_facing_vacuum_eV": {"r2SCAN": {"valence": -5.199, "conduction": -2.913}, "HSE06": {"valence": -5.583, "conduction": -2.824}, "HSE06_with_spin_orbit_shift": {"valence": -5.598, "conduction": -2.868}}, "edges_in_this_cell's_zone": ["Γ", "K"], "gap_eV": 2.73, "least_direct_gap_eV": 2.76, "vacuum_rise_from_far_to_facing_side_eV": 0.0, "before_relaxing": {"symbols": ["N", "Si", "N", "W", "N", "Si", "N"], "cell": [[2.9484, 0.0, 0.0], [-1.4742, 2.553389, 0.0], [0.0, 0.0, 21.318539]], "positions": [[1.4742, 0.85113, 7.0], [0.0, 1.70226, 7.643982], [0.0, 1.70226, 9.463982], [0.0, 0.0, 10.659269], [0.0, 1.70226, 11.854557], [0.0, 1.70226, 13.674557], [1.4742, 0.85113, 14.318539]]}, "relaxed": {"symbols": ["N", "Si", "N", "W", "N", "Si", "N"], "cell": [[2.895136, 0.0, 0.0], [-1.447568, 2.507261, 0.0], [0.0, 0.0, 20.969224]], "positions": [[1.447568, 0.835754, 7.0], [0.0, 1.671507, 7.492922], [0.0, 1.671507, 9.227917], [0.0, -0.0, 10.484612], [0.0, 1.671507, 11.741307], [0.0, 1.671507, 13.476302], [1.447568, 0.835754, 13.969224]]}}, "alignment": "type II, with electrons in HfNCl and holes in WSi₂N₄, 1.54 eV apart", "barriers_from_first_into_second_eV": {"electron": 1.191, "hole": -1.834}, "stack": {"principal_strains": [[-0.0118, -0.0118], [0.0122, 0.0122]], "spacing_A": 3.256, "rigid_binding_meV_per_A2": 17.71, "rise_of_second_sheet_by_the_dipole_eV": 0.011, "before_relaxing": {"symbols": ["Cl", "Hf", "N", "N", "Hf", "Cl", "Cl", "Hf", "N", "N", "Hf", "Cl", "Cl", "Hf", "N", "N", "Hf", "Cl", "Cl", "Hf", "N", "N", "Hf", "Cl", "Cl", "Hf", "N", "N", "Hf", "Cl", "Cl", "Hf", "N", "N", "Hf", "Cl", "Cl", "Hf", "N", "N", "Hf", "Cl", "Cl", "Hf", "N", "N", "Hf", "Cl", "Cl", "Hf", "N", "N", "Hf", "Cl", "N", "Si", "N", "W", "N", "Si", "N", "N", "Si", "N", "W", "N", "Si", "N", "N", "Si", "N", "W", "N", "Si", "N", "N", "Si", "N", "W", "N", "Si", "N", "N", "Si", "N", "W", "N", "Si", "N", "N", "Si", "N", "W", "N", "Si", "N", "N", "Si", "N", "W", "N", "Si", "N", "N", "Si", "N", "W", "N", "Si", "N", "N", "Si", "N", "W", "N", "Si", "N", "N", "Si", "N", "W", "N", "Si", "N", "N", "Si", "N", "W", "N", "Si", "N", "N", "Si", "N", "W", "N", "Si", "N", "N", "Si", "N", "W", "N", "Si", "N"], "cell": [[10.565963, 0.0, 0.0], [-5.282981, 9.150392, 0.0], [0.0, 0.0, 30.312042]], "positions": [[1.760993, 1.01671, 7.0], [0.0, 0.0, 8.801975], [-0.0, 2.033421, 9.250031], [0.0, 0.0, 10.960787], [-0.0, 2.033421, 11.408844], [1.760993, 1.01671, 13.210818], [-1e-06, 4.06684, 7.0], [-1.760994, 3.050131, 8.801975], [-1.760994, 5.083551, 9.250031], [-1.760994, 3.050131, 10.960787], [-1.760994, 5.083551, 11.408844], [-1e-06, 4.06684, 13.210818], [-1.760994, 7.116971, 7.0], [-3.521987, 6.100261, 8.801975], [-3.521988, 8.133682, 9.250031], [-3.521987, 6.100261, 10.960787], [-3.521988, 8.133682, 11.408844], [-1.760994, 7.116971, 13.210818], [5.282981, 1.01671, 7.0], [3.521988, 0.0, 8.801975], [3.521987, 2.033421, 9.250031], [3.521988, 0.0, 10.960787], [3.521987, 2.033421, 11.408844], [5.282981, 1.01671, 13.210818], [3.521987, 4.06684, 7.0], [1.760994, 3.050131, 8.801975], [1.760994, 5.083551, 9.250031], [1.760994, 3.050131, 10.960787], [1.760994, 5.083551, 11.408844], [3.521987, 4.06684, 13.210818], [1.760993, 7.116971, 7.0], [0.0, 6.100261, 8.801975], [-0.0, 8.133682, 9.250031], [0.0, 6.100261, 10.960787], [-0.0, 8.133682, 11.408844], [1.760993, 7.116971, 13.210818], [8.804968, 1.01671, 7.0], [7.043975, 0.0, 8.801975], [7.043975, 2.033421, 9.250031], [7.043975, 0.0, 10.960787], [7.043975, 2.033421, 11.408844], [8.804968, 1.01671, 13.210818], [7.043975, 4.06684, 7.0], [5.282981, 3.050131, 8.801975], [5.282981, 5.083551, 9.250031], [5.282981, 3.050131, 10.960787], [5.282981, 5.083551, 11.408844], [7.043975, 4.06684, 13.210818], [5.282981, 7.116971, 7.0], [3.521988, 6.100261, 8.801975], [3.521987, 8.133682, 9.250031], [3.521988, 6.100261, 10.960787], [3.521987, 8.133682, 11.408844], [5.282981, 7.116971, 13.210818], [7.218514, 2.750879, 23.312042], [7.624898, 1.108502, 22.81912], [7.624898, 1.108502, 21.084125], [8.844047, 2.281629, 19.82743], [7.624898, 1.108502, 18.570735], [7.624898, 1.108502, 16.83574], [7.218514, 2.750879, 16.342818], [5.186598, 4.862508, 23.312042], [5.592982, 3.220131, 22.81912], [5.592982, 3.220131, 21.084125], [6.812131, 4.393258, 19.82743], [5.592982, 3.220131, 18.570735], [5.592982, 3.220131, 16.83574], [5.186598, 4.862508, 16.342818], [4.373832, 2.047003, 23.312042], [4.780215, 0.404626, 22.81912], [4.780215, 0.404626, 21.084125], [5.999365, 1.577753, 19.82743], [4.780215, 0.404626, 18.570735], [4.780215, 0.404626, 16.83574], [4.373832, 2.047003, 16.342818], [3.154682, 6.974137, 23.312042], [3.561066, 5.33176, 22.81912], [3.561066, 5.33176, 21.084125], [4.780215, 6.504887, 19.82743], [3.561066, 5.33176, 18.570735], [3.561066, 5.33176, 16.83574], [3.154682, 6.974137, 16.342818], [2.341916, 4.158632, 23.312042], [2.748299, 2.516255, 22.81912], [2.748299, 2.516255, 21.084125], [3.967449, 3.689381, 19.82743], [2.748299, 2.516255, 18.570735], [2.748299, 2.516255, 16.83574], [2.341916, 4.158632, 16.342818], [1.529149, 1.343127, 23.312042], [-3.347448, 8.851141, 22.81912], [-3.347448, 8.851141, 21.084125], [3.154682, 0.873876, 19.82743], [-3.347448, 8.851141, 18.570735], [-3.347448, 8.851141, 16.83574], [1.529149, 1.343127, 16.342818], [1.122766, 9.085766, 23.312042], [1.52915, 7.443388, 22.81912], [1.52915, 7.443388, 21.084125], [2.748299, 8.616515, 19.82743], [1.52915, 7.443388, 18.570735], [1.52915, 7.443388, 16.83574], [1.122766, 9.085766, 16.342818], [0.31, 6.270261, 23.312042], [0.716384, 4.627883, 22.81912], [0.716384, 4.627883, 21.084125], [1.935533, 5.80101, 19.82743], [0.716384, 4.627883, 18.570735], [0.716384, 4.627883, 16.83574], [0.31, 6.270261, 16.342818], [-0.502767, 3.454756, 23.312042], [-0.096383, 1.812378, 22.81912], [-0.096383, 1.812378, 21.084125], [1.122766, 2.985505, 19.82743], [-0.096383, 1.812378, 18.570735], [-0.096383, 1.812378, 16.83574], [-0.502767, 3.454756, 16.342818], [9.25043, 0.639251, 23.312042], [4.373832, 8.147265, 22.81912], [4.373832, 8.147265, 21.084125], [0.31, 0.17, 19.82743], [4.373832, 8.147265, 18.570735], [4.373832, 8.147265, 16.83574], [9.25043, 0.639251, 16.342818], [-1.721916, 8.38189, 23.312042], [-1.315532, 6.739512, 22.81912], [-1.315532, 6.739512, 21.084125], [-0.096383, 7.912639, 19.82743], [-1.315532, 6.739512, 18.570735], [-1.315532, 6.739512, 16.83574], [-1.721916, 8.38189, 16.342818], [-2.534682, 5.566385, 23.312042], [8.437664, 3.924007, 22.81912], [8.437664, 3.924007, 21.084125], [-0.909149, 5.097134, 19.82743], [8.437664, 3.924007, 18.570735], [8.437664, 3.924007, 16.83574], [-2.534682, 5.566385, 16.342818], [5.999364, 7.678013, 23.312042], [6.405748, 6.035636, 22.81912], [6.405748, 6.035636, 21.084125], [-2.941065, 7.208763, 19.82743], [6.405748, 6.035636, 18.570735], [6.405748, 6.035636, 16.83574], [5.999364, 7.678013, 16.342818]]}, "relaxed": {"symbols": ["Cl", "Hf", "N", "N", "Hf", "Cl", "Cl", "Hf", "N", "N", "Hf", "Cl", "Cl", "Hf", "N", "N", "Hf", "Cl", "Cl", "Hf", "N", "N", "Hf", "Cl", "Cl", "Hf", "N", "N", "Hf", "Cl", "Cl", "Hf", "N", "N", "Hf", "Cl", "Cl", "Hf", "N", "N", "Hf", "Cl", "Cl", "Hf", "N", "N", "Hf", "Cl", "Cl", "Hf", "N", "N", "Hf", "Cl", "N", "Si", "N", "W", "N", "Si", "N", "N", "Si", "N", "W", "N", "Si", "N", "N", "Si", "N", "W", "N", "Si", "N", "N", "Si", "N", "W", "N", "Si", "N", "N", "Si", "N", "W", "N", "Si", "N", "N", "Si", "N", "W", "N", "Si", "N", "N", "Si", "N", "W", "N", "Si", "N", "N", "Si", "N", "W", "N", "Si", "N", "N", "Si", "N", "W", "N", "Si", "N", "N", "Si", "N", "W", "N", "Si", "N", "N", "Si", "N", "W", "N", "Si", "N", "N", "Si", "N", "W", "N", "Si", "N", "N", "Si", "N", "W", "N", "Si", "N"], "cell": [[10.565963, 0.0, 0.0], [-5.282981, 9.150392, 0.0], [0.0, 0.0, 30.451958]], "positions": [[1.761814, 1.017218, 7.000062], [-0.000133, -0.000199, 8.814798], [-1e-05, 2.033482, 9.28011], [-0.000548, -0.000346, 10.993306], [-6.2e-05, 2.033135, 11.456692], [1.764281, 1.014333, 13.266102], [-5.9e-05, 4.067308, 7.001359], [8.805098, 3.050611, 8.815726], [-1.760595, 5.084039, 9.280377], [8.805389, 3.051003, 10.993879], [-1.761311, 5.084357, 11.458697], [0.003937, 4.068466, 13.270196], [-1.760551, 7.116665, 7.001229], [-3.521767, 6.100343, 8.815875], [-3.521946, 8.133823, 9.279999], [-3.522218, 6.100949, 10.993614], [-3.522206, 8.134222, 11.457694], [-1.762082, 7.114769, 13.274384], [5.282973, 1.016914, 7.001635], [3.522352, -0.000493, 8.815697], [3.521677, 2.033071, 9.27976], [3.522512, -0.000905, 10.993558], [3.52245, 2.032913, 11.457236], [5.282434, 1.017988, 13.273605], [3.522054, 4.066724, 7.001665], [1.760917, 3.050387, 8.815709], [1.760225, 5.083556, 9.280378], [1.761168, 3.04995, 10.993845], [1.760482, 5.083165, 11.458611], [3.527339, 4.065457, 13.272941], [1.760519, 7.116489, 7.001208], [-4.6e-05, 6.10039, 8.816082], [0.000114, 8.133062, 9.280172], [4.5e-05, 6.100758, 10.993755], [0.000377, 8.133767, 11.459173], [1.761267, 7.1192, 13.274985], [8.804186, 1.017206, 7.000068], [7.043796, -0.000453, 8.815698], [7.044667, 2.033162, 9.279727], [7.044039, -0.000579, 10.993336], [7.044659, 2.033194, 11.457608], [8.799624, 1.020974, 13.268], [7.04387, 4.066644, 7.001624], [5.283131, 3.050077, 8.816164], [5.282886, 5.083925, 9.279666], [5.283434, 3.049839, 10.992915], [5.282647, 5.083574, 11.458151], [7.041275, 4.067261, 13.273906], [5.283058, 7.115981, 7.0], [3.521474, 6.100143, 8.81583], [3.52189, 8.133447, 9.279924], [3.521091, 6.100189, 10.993691], [3.521883, 8.133242, 11.458003], [5.279612, 7.112633, 13.271453], [7.217556, 2.75038, 23.450764], [7.624541, 1.107688, 22.971636], [7.62481, 1.10728, 21.235307], [8.843869, 2.281588, 19.988868], [7.624988, 1.107401, 18.743178], [7.62492, 1.106382, 17.006505], [7.21789, 2.747627, 16.526044], [5.186641, 4.862755, 23.451958], [5.592253, 3.22002, 22.971305], [5.592162, 3.219753, 21.235141], [6.811436, 4.392915, 19.987831], [5.592263, 3.220045, 18.741014], [5.592362, 3.219917, 17.003152], [5.187891, 4.86272, 16.521814], [4.373463, 2.046913, 23.451841], [4.780398, 0.404147, 22.972434], [4.780344, 0.404041, 21.235735], [5.999377, 1.577093, 19.988193], [4.781053, 0.404459, 18.741373], [4.780606, 0.405345, 17.002729], [4.371252, 2.048472, 16.524747], [3.155047, 6.974531, 23.451081], [3.561475, 5.332363, 22.971346], [3.561464, 5.331893, 21.234963], [4.78102, 6.50447, 19.987996], [3.561895, 5.331742, 18.741246], [3.561556, 5.331455, 17.003104], [3.157969, 6.973594, 16.525159], [2.342103, 4.159489, 23.451268], [2.747941, 2.517458, 22.97176], [2.748421, 2.517719, 21.235415], [3.967374, 3.690318, 19.98823], [2.748713, 2.518343, 18.74374], [2.747495, 2.518345, 17.006912], [2.33919, 4.159945, 16.527466], [1.529125, 1.344117, 23.451126], [-3.347094, 8.852063, 22.9719], [-3.347035, 8.851749, 21.234936], [3.155335, 0.87475, 19.988687], [-3.346068, 8.851973, 18.744992], [-3.345667, 8.853531, 17.008094], [1.527557, 1.345707, 16.536488], [1.1231, 9.085387, 23.451418], [1.52926, 7.442988, 22.971825], [1.529851, 7.442282, 21.235223], [2.748778, 8.615204, 19.988034], [1.529287, 7.441764, 18.740774], [1.530131, 7.441428, 17.001778], [1.123897, 9.08369, 16.524089], [0.31, 6.270639, 23.451757], [0.716075, 4.628672, 22.972178], [0.715812, 4.629001, 21.235228], [1.93565, 5.800758, 19.987854], [0.714922, 4.628783, 18.743164], [0.71393, 4.627765, 17.004791], [0.308449, 6.269457, 16.522779], [-0.503754, 3.455436, 23.45082], [-0.096486, 1.813554, 22.972015], [-0.096277, 1.812782, 21.235797], [1.122284, 2.987, 19.988918], [-0.097055, 1.812726, 18.74661], [-0.097297, 1.812436, 17.010453], [-0.50544, 3.451969, 16.532186], [9.250663, 0.639622, 23.4507], [4.374728, 8.147048, 22.971784], [4.374382, 8.146774, 21.235153], [0.310075, 0.170212, 19.98905], [4.375012, 8.145522, 18.744113], [4.376608, 8.146057, 17.00707], [9.252985, 0.636753, 16.534503], [-1.72205, 8.38196, 23.45179], [-1.315908, 6.739697, 22.971541], [-1.315773, 6.740071, 21.235037], [-0.096044, 7.911775, 19.987868], [-1.315915, 6.73961, 18.740591], [-1.316037, 6.740346, 17.002203], [-1.722092, 8.385159, 16.526107], [-2.534801, 5.566385, 23.451499], [-2.129629, 3.924083, 22.971957], [-2.129244, 3.923924, 21.235144], [-0.910056, 5.097478, 19.987823], [-2.130235, 3.923674, 18.742664], [-2.130532, 3.922351, 17.005216], [-2.534502, 5.56559, 16.523316], [6.00007, 7.678031, 23.450755], [6.40568, 6.035366, 22.971979], [6.406516, 6.035456, 21.235273], [-2.940565, 7.209084, 19.987997], [6.406763, 6.035195, 18.741266], [6.407365, 6.035947, 17.002863], [6.003195, 7.680484, 16.530414]]}}, "run_times": ["r²SCAN+rVV10 relaxation of a free sheet in VASP, on 9×9 k-points (6 atoms): 499 s on 16 vCPUs (AMD EPYC).", "r²SCAN and HSE06 bands of a free sheet in VASP, on 18×18 k-points, 2 runs (6 to 7 atoms): 476 to 1,221 s each on 16 vCPUs (AMD EPYC, Intel Xeon).", "r²SCAN bands of a free sheet with spin–orbit coupling in VASP, on 36×36 k-points, 2 runs (6 to 7 atoms): 380 to 925 s each on 16 vCPUs (AMD EPYC).", "r²SCAN+rVV10 relaxation of a free sheet in VASP, on 11×11 k-points (7 atoms): 219 s on 16 vCPUs (AMD EPYC).", "r²SCAN+rVV10 search for the stack's spacing in VASP, on 2×2 k-points (145 atoms): 2,952 s on 60 vCPUs (AMD EPYC).", "r²SCAN+rVV10 relaxation of the stack in VASP, on 2×2 k-points (145 atoms): 3,434 s on 60 vCPUs (AMD EPYC).", "r²SCAN+rVV10 energy and dipole of the stack in VASP, on 2×2 k-points (145 atoms): 1,306 s on 60 vCPUs (Intel Xeon).", "r²SCAN+rVV10 energy and dipole of the stack's lower sheet in VASP, on 2×2 k-points (54 atoms): 1,100 s on 60 vCPUs (AMD EPYC).", "r²SCAN+rVV10 energy and dipole of the stack's upper sheet in VASP, on 2×2 k-points (91 atoms): 697 s on 60 vCPUs (AMD EPYC)."]}